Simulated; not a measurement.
{"formula": "Sr3Pt", "space_group": "P6_322", "property": "relaxed structure and formation energy", "method": {"name": "r²SCAN", "program": "our DFT code", "known_error": "On alloys and other crystals with few anions or none in our tests, it missed measured formation enthalpies by 0.05 eV per atom and volumes by 1.5% on average. Its competing phases and elements may have used any of our builds. Put on one zero, their energies agreed within 0.13 meV per atom in nine of ten, but about one magnetic run in fifty ended in another state."}, "notes": ["A learned potential took the relaxation's first steps, and DFT finished it. No distortion of lower symmetry was looked for, except any that an order of spins or orbitals brings, so the crystal may be unstable against one.", "The values with spin–orbit coupling rest on a further run, with no atom moved. All the others leave it out. In our tests on six compounds, our DFT code and VASP differed by 0.01 eV per atom on average in the coupling's effect on the formation energy.", "The hull is built from a list of measured and predicted phases of these elements, in the same method. Most of those were relaxed by a learned potential and then loosely by DFT, which in a few left the potential's cell as it was.", "In our tests the cohesive energies of 22 transition metals missed by 0.4 eV per atom on average, and a compound carries its elements' errors in proportion.", "The states at the Fermi level are averaged over about 0.1 eV.", "The formation energy is relative to fcc Sr (ferromagnetic in r²SCAN, unlike the real metal; the moments lower that metal by about 8 meV per Sr atom) and fcc Pt."], "structure": {"cell": {"a": 7.434, "c": 7.1}, "sites": [["Sr", "6g", 0.3449, 0, 0], ["Pt", "2c", "1/3", "2/3", 0.25]], "relaxed_in": "r²SCAN", "before_relaxation": {"source": "a calculated one from the Open Quantum Materials Database", "space_group": "P6_322", "cell": {"a": 7.397, "c": 7.075}, "sites": [["Sr", "6g", 0.3417, 0, 0], ["Pt", "2c", "1/3", "2/3", 0.25]]}}, "values": {"formation_energy_eV_per_atom": -0.571, "energy_above_hull_meV_per_atom": 0, "cohesive_energy_eV_per_atom": 3.34, "band_gap_eV": 0.0, "states_at_fermi_level_per_eV_per_atom": 0.42, "unenhanced_sommerfeld_coefficient_mJ_per_K2_per_mol_of_atoms": 0.99, "density_g_per_cm3": 4.48, "volume_Å3_per_atom": 42.48, "magnetic_order": "none", "formation_energy_with_spin_orbit_eV_per_atom": -0.536, "band_gap_with_spin_orbit_eV": 0.0, "states_at_fermi_level_with_spin_orbit_per_eV_per_atom": 0.39, "dimensions_of_bonding": 3, "is_polar": false, "nearest_neighbours_Å": {"Sr–Pt": 3.01}, "neighbours": {"Sr": "2 Pt at 3.01 Å (135° apart)", "Pt": "6 Sr at 3.01 Å [octahedron]"}, "lowest_mixture_of_other_formulas": [{"formula": "Sr4Pt", "space_group": "Cmce", "share_of_atoms": 0.5, "formation_energy_eV_per_atom": -0.469, "structure_is_from": "Alexandria"}, {"formula": "Sr7Pt3", "space_group": "Pnma", "share_of_atoms": 0.5, "formation_energy_eV_per_atom": -0.664, "structure_is_from": "the Materials Project"}], "energy_above_that_mixture_meV_per_atom": -4}, "notes_on_the_results": {"notes": ["Another structure of this formula, one built by analogy with a form of BaSr₂Pt, in space group R-3c, lies 10 meV per atom above the crystal.", "The relaxed crystal is itself among the listed phases, one from OQMD.", "No moments survive from a start with parallel spins."]}, "run_times": {"relaxation_and_ground_state": ["The learned potential PET-MAD, first guess at the structure, which DFT may not use (8 atoms): 12 s on 4 vCPUs (AMD EPYC).", "Our DFT code, r²SCAN single point, 3 runs (8 atoms): from 9 s (5×5×5 k-mesh, light settings) to 35 s (36 k-points, spin-polarised) on 4 vCPUs (AMD EPYC), summing to 67 s.", "Our DFT code, r²SCAN relaxation (8 atoms, 150 k-points, 5 steps): 29 s on 4 vCPUs (AMD EPYC).", "Our DFT code, r²SCAN relaxation (8 atoms, 7×7×7 k-mesh, 4 steps): 11 s on 16 vCPUs (AMD EPYC).", "Our DFT code, r²SCAN single point with band energies (8 atoms, 162 k-points, bands at 84 k-points): 15 s on 16 vCPUs (AMD EPYC).", "Our DFT code, r²SCAN single point with density of states (8 atoms, 4×4×4 k-mesh, 8×8×8 k-mesh for the density of states): 20 s on 4 vCPUs (AMD EPYC).", "Our DFT code, r²SCAN+SOC single point with density of states (8 atoms, 4×4×4 k-mesh, 8×8×8 k-mesh for the density of states): 25 s on 16 vCPUs (AMD EPYC).", "Together these used 22 vCPU-minutes."]}}